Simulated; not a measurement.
{"material": "amorphous Si₃₇Ta₃₄Hf₂₉ oxide", "nominal_atomic_percent": {"Hf": 9.15, "O": 68.45, "Si": 11.67, "Ta": 10.73}, "how_its_cells_were_made": "The learned potential PET-MAD-S 1.6 cooled 6 melts of about 100 atoms (starting temperature 4200 to 4500 K) at 93 to 99 K/ps, with its pressure corrected to DFT's, to 45% of their starting temperature, and then to 300 K in a few ps. VASP, in r²SCAN+rVV10 without spin, then relaxed each glass's atoms and volume at 0 K. Springs kept the hot anions from pairing. So fast a quench leaves more disorder than a real glass has, and the composition may really crystallise or unmix.", "cell": "Number 2 of 6. One cell's values scatter about the glass's.", "atoms_in_the_cell": {"Hf": 9, "O": 70, "Si": 11, "Ta": 12}, "structure": {"method": "A learned potential's quench, last relaxed in r²SCAN+rVV10 by our DFT code.", "cubic_cell_side_angstrom": 11.166, "positions_angstrom": {"Hf": [[11.13, 9.63, 7.96], [3.99, 1.67, 3.41], [3.13, 0.59, 7.02], [5.85, 10.22, 9.38], [2.52, 6.15, 2.29], [2.17, 8.98, 10.59], [2.24, 8.98, 4.57], [1.52, 3.68, 5.08], [10.82, 7.71, 1.84]], "O": [[9.57, 8.26, 3.3], [5.2, 6.28, 10.32], [2.6, 6.77, 10.31], [6.48, 5.91, 7.32], [6.38, 4.65, 0.76], [4.38, 0.64, 5.19], [8.5, 0.64, 1.42], [3.27, 0.29, 2.13], [10.62, 6.47, 5.05], [4.26, 7.06, 2.31], [4.2, 3.89, 7.36], [4.95, 10.76, 0.16], [6.87, 8.6, 8.6], [1.09, 8.25, 6.07], [2.57, 3.93, 9.39], [0.54, 1.94, 9.2], [1.22, 10.52, 4.17], [11.13, 4.93, 9.56], [4.03, 6.73, 8.02], [3.61, 3.41, 4.8], [4.56, 5.76, 5.6], [9.5, 1.58, 7.59], [6.63, 7.31, 1.1], [5.08, 3.56, 9.86], [1.22, 8.63, 9.01], [4.21, 8.7, 9.85], [1.8, 5.58, 5.7], [9.08, 4.83, 7.84], [0.16, 3.79, 7.05], [0.07, 6.41, 7.53], [4.62, 3.3, 2.45], [4.95, 10.64, 7.6], [10.57, 0.77, 3.01], [9.69, 10.03, 6.55], [9.67, 8.09, 0.27], [7.8, 6.37, 10.24], [6.56, 9.7, 2.28], [9.77, 2.97, 1.77], [1.86, 1.87, 3.77], [9.28, 1.89, 10.15], [1.15, 8.74, 1.05], [3.78, 1.6, 8.59], [2.47, 10.92, 10.72], [7.55, 10.95, 8.18], [6.97, 10.16, 5.66], [5.43, 8.14, 6.32], [3.15, 9.79, 6.19], [0.88, 3.62, 0.68], [10.53, 10.78, 9.46], [7.19, 2.95, 7.95], [7.33, 9.65, 10.85], [11.04, 0.94, 0.54], [3.25, 4.89, 0.71], [2.08, 2.24, 6.54], [4.43, 9.08, 4.02], [6.73, 0.92, 10.29], [1.18, 0.03, 7.44], [5.82, 1.08, 2.33], [11.1, 1.37, 5.42], [8.38, 7.72, 5.96], [9.87, 5.83, 2.55], [0.82, 6.05, 1.11], [1.77, 4.57, 3.12], [3.78, 2.01, 0.28], [6.96, 7.12, 3.82], [9.38, 8.52, 8.59], [8.35, 5.05, 5.14], [10.91, 3.69, 4.09], [6.15, 3.65, 5.63], [1.52, 7.52, 3.34]], "Si": [[3.55, 0.43, 0.54], [0.68, 6.67, 6.06], [0.6, 0.84, 4.05], [10.66, 4.98, 8.01], [9.94, 1.35, 1.66], [6.53, 6.07, 0.05], [4.62, 4.13, 5.82], [5.11, 6.67, 6.83], [3.93, 3.19, 8.79], [4.04, 7.09, 9.59], [10.71, 1.07, 10.14]], "Ta": [[8.91, 6.82, 4.36], [11.0, 4.3, 2.35], [0.17, 1.81, 7.29], [4.68, 3.68, 0.63], [5.84, 8.02, 2.71], [8.34, 8.2, 10.14], [8.08, 9.28, 7.0], [1.52, 4.85, 10.64], [7.96, 1.53, 8.84], [7.53, 4.5, 6.72], [5.1, 9.93, 5.69], [6.73, 0.06, 1.13]]}}, "density": {"method": "The volume that VASP's r²SCAN+rVV10 gave after the learned potential's quench.", "known_error": "It was 4% from the measured density (root mean square) in 45 oxide glasses and dense films.", "g_per_cm3": 6.21}, "thermal_conductivity": {"method": "Calculated by the harmonic theory of Allen and Feldman, in r²SCAN+rVV10 without spin, by our plane-wave PAW DFT code. That relaxed the cell's atoms again at its volume, to 0.003 eV/Å, and found its force constants by perturbation theory, at 500 eV and Γ. They were interpolated to 4×4×4 wavevectors, with the long-ranged forces of the Born charges. A mode's diffusivity sums its couplings to the others by the heat flux, and we gave that sum's delta function a Gaussian's standard deviation of 1.2 meV, which is four spacings of the lower half of the modes. The modes have Bose–Einstein statistics, and the structure is frozen at every temperature. Anharmonicity, the long free paths of sound waves, any electrons' heat and a film's interfaces are left out.", "known_error": "It usually reads low, and it failed its check on films. For about 55 bulk oxide glasses at room temperature, it gave a median 0.8 of the measured value, and 0.65 to 1.1 for eight in ten. About a quarter of those were measured as diffusivities, which we multiplied by our own heat capacities. For 19 oxide and nitride films the median was 0.8 too, but that range was 0.5 to 1.6, and it predicted the changes between one laboratory's films no better than assuming none. In–Zn and In–Ga–Zn oxides read 0.45 to 0.75, and no oxide of Hf or Zr could be checked. Other temperatures are nearly unchecked, and the cold values can be much lower still, as Si₃N₄'s was at 100 K.", "at_300_k_w_per_m_k": 0.624, "along_x_y_and_z_at_300_k_w_per_m_k": [0.597, 0.607, 0.669], "by_temperature_w_per_m_k": {"100 K": 0.326, "150 K": 0.435, "200 K": 0.516, "250 K": 0.577, "300 K": 0.624, "400 K": 0.688, "500 K": 0.728, "600 K": 0.753}}, "dielectric_response": {"method": "Perturbation theory in r²SCAN+rVV10 by our DFT code, on a shifted 2×2×2 mesh, with the ions' part from the harmonic modes at Γ. One soft mode can dominate that part in a cell.", "known_error": "These weren't themselves checked against measurements. In 356 oxide cells both constants were a median 2% above those of a method in VASP, whose static constant erred by about 25% against measured oxides. That one was 1.6 to 1.8 times too high for five of nine films with much La or Zr, and only 0.4 to 0.6 of the four highest measured constants, those of Nb₂O₅, SrTa₂O₆, LaLuO₃ and a bismuth borate.", "electronic_dielectric_constant": 3.51, "static_dielectric_constant": 13.6, "mean_born_charges_e": {"Hf": 4.88, "O": -2.19, "Si": 3.7, "Ta": 5.7}}, "run_times": ["r²SCAN+rVV10 relaxation, perturbation theory with a field and Allen–Feldman sums in our DFT code (102 atoms): 731 s on 16 vCPUs (AMD EPYC)."]}